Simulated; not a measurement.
{"formula": "KAlF4", "space_group": "P2_1/m", "property": "orbital make-up of the electronic states", "method": {"name": "r²SCAN, with Löwdin's projections of the states", "program": "our DFT code", "known_error": "In our tests on 61 crystals, our DFT code and VASP agreed within 0.05 eV on a centre and 1 point on a share nine times in ten, but another choice of orbitals often changes a share by 10 to 60% of itself, and typically moves a centre by 0.1 eV, or by 0.3 for an early metal's d and 0.7 for a metal's p."}, "notes": ["Our DFT code projects the states on free atoms' orbitals, made orthogonal by Löwdin's method, and our own script averages over energy, so counts and shares are approximate.", "A shell's centre is the mean energy of the middle 80% of its filled states, over all its element's atoms, and its marks are the means around their 10% and 90% points. Its count includes its share of the bonds, so a formally empty shell has one too.", "What a shell has below the lowest energy that is counted, as in the 2s bands of N, O and F, is left out, so its count can be short.", "Energies are from the valence-band top, and states are counted down to −12 eV, or −17 for K 3p. A shell may have gaps between its marks, so its centre is a mean and needn't be a level. Weight in a distant band can pull a mark far out, and the centre too.", "The shares of the highest filled and the lowest empty state are means over any states that are degenerate with them. Those within 0.3 eV can differ, since a flatter band nearby can outweigh that state.", "The remaining notes are on the crystal's structure and ground state.", "The gap of a halide in r²SCAN is typically 25 to 35% too narrow, by our tests."], "caution": "Some of these results are doubtful; see the notes after them.", "values": {"filled_shells": {"K 3p": {"electrons_per_atom": 6.0, "centre_eV": -9.0, "lower_mark_eV": -9.2, "upper_mark_eV": -8.9}, "Al 3p": {"electrons_per_atom": 0.5, "centre_eV": -3.33, "lower_mark_eV": -4.9, "upper_mark_eV": -1.5}, "F 2p": {"electrons_per_atom": 5.7, "centre_eV": -1.62, "lower_mark_eV": -4.0, "upper_mark_eV": -0.3}}, "shares_within_0.3_eV_of_the_valence_band_top_percent": {"F 2p": 99, "the rest": 1}, "shares_within_0.3_eV_of_the_conduction_band_bottom_percent": {"F 2p": 1, "Al 3p": 1, "the rest": 98}, "shares_of_the_highest_filled_state_percent": {"F 2p": 99, "the rest": 1}, "shares_of_the_lowest_empty_state_percent": {"the rest": 100}}, "structure": {"cell": {"a": 6.411, "b": 7.239, "c": 7.344, "beta": 106.63}, "sites": [["K", "2e", 0.4458, 0.25, 0.3619], ["K", "2e", 0.4629, 0.25, 0.8643], ["Al", "2a", 0, 0, 0], ["Al", "2c", 0, 0, 0.5], ["F", "2e", 0.9471, 0.25, 0.9624], ["F", "2e", 0.9549, 0.25, 0.5138], ["F", "4f", 0.0052, 0.0266, 0.2513], ["F", "4f", 0.2841, 0.0333, 0.5768], ["F", "4f", 0.2822, 0.039, 0.064]], "relaxed_in": "r²SCAN", "starting_structure": "a measured one from the Crystallography Open Database"}, "ground_state": {"method": "r²SCAN", "program": "our DFT code", "energy_above_hull_meV_per_atom": 0, "magnetic_order": "none"}, "notes_on_the_results": {"notes": ["The highest energy at which K 3p holds most of the states is −8.82 eV, and the next band begins 2.80 eV above that.", "The rest of the states lies in shells that aren't named, such as most elements' outer s, or in no orbital, as between the atoms. At the conduction-band bottom it is so large that the named shells are a poor description. Most metals' empty p shells aren't projected on, so their neighbours' counts and shares take in part of that weight."]}, "run_times": {"this_property": ["Our DFT code, r²SCAN single point with density of states (24 atoms, 4×4×4 k-mesh, 576-point k-mesh for the density of states): 37 s on 16 vCPUs (AMD EPYC)."]}}